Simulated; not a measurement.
{"material": "amorphous SiO₂/largely crystalline HfO₂ with an oxide layer of 50% Mg and 50% Nb, at 10.9×10¹⁴ cations/cm²", "family": "thinner and thicker dipole layers between amorphous silica and largely crystalline hafnia", "design": {"dopant": "Mg", "codopant": "Nb", "share": 50, "cations": 12}, "added_cations_1e14_per_cm2": {"Mg": 5.44, "Nb": 5.44}, "method": "Learned potentials made this structure. NEP89 quenched the two films, and PET-MAD relaxed them, and then, with every mass set to 25 u, melted the middle of the stack at 5000 K, held it at 3200 K for 4.5 ps, cooled it to 1400 K in 9 ps and then to 100 K, and relaxed it. r²SCAN at 500 eV (PAW, Γ point, dipole correction) then relaxed it for up to 12 steps, towards 0.12 eV/Å. Atoms tagged 0 stayed where the potentials put them, and those tagged 2 moved as one body. The undoped stacks' and crystalline oxides' values were calculated beforehand in the DFT code, with the same PAW files. A threshold shift is the vacuum step of a blank, which is the same stack with a layer of HfO₂, less this stack's. The blank's layer has as many cations as this one. What HSE06 adds to the blank is taken from a blank with eight. No cell was tested for whether bonds still join the silica to the hafnia.", "check_against_measurements": "At this dose the method failed its check. With La, Al and Y, mean shifts from the blank were 0.37 V off, where predicting no shift gives 0.29, though the three came out in the measured order. From the stack with no layer, which wasn't the check's zero, they were 0.20 V off. The measured values were interpolated or scaled from other doses, and the other elements and quantities are unchecked at this one. Measured with Mg alone, in other stacks: −0.2 V (Ritzenthaler et al., ICICDT 2015) and −0.5 V (Sato et al., VLSI Symposium 2008), both at unknown doses. No measured shift was compared for Nb.", "limits": "There is no silicon channel, gate metal or fixed charge, and the layer was put at the interface by hand. The potentials have no explicit long-range electrostatics. PET-MAD's energies favour large dipoles more than r²SCAN's do, so it probably exaggerates differences between layers. The slab's free faces can set its gap. The melt's height is fixed by an assumed volume for each oxide, which the added thickness mostly repeats.", "note": "This is one small glass. Its step scatters from glass to glass by 0.6 to 1.2 V, depending on the layer, so only the mean of many is a prediction. A state's shares are as the DFT code divides it among the atoms, and another division would give other shares.", "zero_of_the_shifts": "The blank only adds HfO₂ to HfO₂, which should shift nothing, yet its vacuum step lies 0.41 ± 0.05 V from that of the stack with no layer, for an unknown cause. So the zero of these shifts is unsure by about that much, and those from the blank were mostly more negative than the measured ones. This layer's mean shift is negative from the blank and positive from the stack with no layer, so the calculation doesn't show which way it moves a threshold.", "threshold_shift_of_all_cells_V": {"mean": -0.16, "standard_error": 0.075, "cells": 128, "mean_from_the_stack_with_no_layer": 0.25}, "r2SCAN": {"vacuum_step_hafnia_less_silica_eV": -0.712, "slab_gap_eV": 3.116, "highest_filled_state_shares": {"O": 0.95, "Si": 0.04, "Hf": 0.0, "Nb": 0.0, "Mg": 0.01}, "lowest_empty_state_shares": {"O": 0.34, "Si": 0.01, "Hf": 0.02, "Nb": 0.62, "Mg": 0.01}, "threshold_shift_V": -1.166, "largest_force_left_eV_per_angstrom": 0.118, "dopants": {"Mg": {"effective_coordination_number": 4.27, "oxygen_bond_angstrom": 2.036, "share_of_its_oxygens_on_Si": 0.53, "share_of_its_oxygens_on_Hf": 0.32}, "Nb": {"effective_coordination_number": 4.56, "oxygen_bond_angstrom": 1.909, "share_of_its_oxygens_on_Si": 0.15, "share_of_its_oxygens_on_Hf": 0.69}}, "Si_O_Si_bridges": 41, "oxygens_on_one_Si": 14, "O_O_bonds": 0}, "structure_from_the_learned_potentials": {"cell_angstrom": [10.5, 10.5, 30.0], "elements": "O O O O O O Si O O O O Si O Si O O O O O O Si Si O O O Si O O Si Si O O Si O O O Si Si O O O Si O Si O Si O O O O O Si Si Si O O Si Si O Si O Si O Si O O O Si O O O Si O O O Hf O O O Hf Hf Hf O O O Hf Hf O O O O O O O O O O O Hf O O Hf O Hf O Hf O O Hf Hf O O Hf O O Hf Hf Hf O O O O O Hf Hf Hf O O O O O O Hf O O O Hf Hf O O Hf Hf O O Nb Nb Mg O Nb O Nb O O O O O O Nb O Mg O O O O Nb O O O O Mg O Mg Mg O O Mg O", "tags": "100011010110110101000100011010111101001101001011100110001101101100100010121122221211212212122221111112212112212121122112222121111212211211122212111111111111111111111111111111111", "positions_angstrom": [[2.458, 6.066, 12.166], [0.661, 9.747, 8.145], [6.392, 0.08, 5.88], [7.056, 6.276, 7.77], [9.024, 0.044, 9.649], [6.577, 4.616, 9.75], [3.548, 4.322, 8.392], [1.904, 2.988, 11.626], [1.014, 5.761, 5.522], [0.576, 9.852, 10.858], [6.721, 7.278, 13.337], [2.032, 4.522, 5.821], [2.618, 8.223, 10.279], [6.428, 9.464, 9.915], [0.21, 8.219, 6.027], [8.432, 2.425, 9.459], [8.786, 9.761, 6.87], [3.992, 5.103, 9.749], [6.623, 9.384, 8.294], [3.448, 2.837, 9.039], [7.683, 5.137, 8.701], [3.387, 9.632, 10.178], [4.848, 4.446, 7.423], [6.923, 8.059, 5.945], [3.56, 4.6, 5.169], [10.495, 5.814, 9.415], [5.377, 5.596, 11.952], [0.083, 6.417, 7.934], [0.149, 0.097, 9.517], [8.781, 2.547, 7.894], [7.311, 8.676, 11.03], [5.166, 3.074, 11.374], [1.483, 10.01, 12.183], [2.953, 0.063, 11.517], [0.452, 0.403, 5.767], [9.911, 3.365, 11.649], [10.4, 6.648, 6.323], [6.131, 1.59, 6.448], [0.665, 4.333, 9.564], [3.407, 3.061, 13.769], [1.228, 3.154, 5.372], [0.443, 4.536, 15.545], [7.602, 1.926, 7.007], [0.953, 1.858, 6.333], [0.571, 6.787, 10.534], [5.069, 4.354, 5.816], [8.88, 5.647, 9.769], [4.897, 9.151, 10.224], [9.036, 7.028, 12.322], [2.431, 1.623, 6.943], [10.278, 2.245, 7.387], [0.648, 3.081, 10.62], [8.002, 1.137, 10.306], [3.51, 1.493, 8.135], [5.62, 2.829, 5.496], [5.017, 1.381, 7.601], [7.913, 8.118, 12.522], [6.263, 5.734, 13.301], [8.871, 6.285, 5.837], [5.236, 4.54, 10.717], [0.61, 1.656, 9.768], [7.275, 6.494, 6.178], [8.307, 9.402, 13.476], [1.851, 7.309, 11.442], [2.263, 4.556, 7.433], [8.531, 4.134, 7.763], [6.525, 0.58, 10.099], [10.399, 9.663, 6.7], [6.222, 5.468, 5.424], [3.064, 0.186, 8.944], [1.608, 8.463, 12.642], [7.186, 9.444, 6.759], [3.675, 9.6, 20.429], [4.018, 10.329, 24.818], [9.587, 5.444, 15.847], [7.432, 5.684, 19.522], [9.255, 2.682, 22.817], [7.514, 7.888, 24.773], [7.52, 10.331, 24.821], [5.766, 3.93, 24.401], [5.826, 2.848, 20.636], [7.517, 1.271, 23.296], [8.87, 8.355, 16.089], [7.532, 1.551, 21.203], [4.016, 2.636, 24.768], [8.787, 10.241, 15.246], [4.021, 6.516, 23.295], [9.268, 0.152, 23.007], [7.712, 3.907, 20.515], [4.015, 5.079, 24.826], [2.845, 7.754, 18.867], [2.261, 2.676, 22.816], [0.521, 5.076, 24.831], [9.262, 7.93, 22.815], [5.77, 0.153, 23.004], [7.183, 3.219, 16.863], [2.157, 5.276, 18.815], [2.023, 2.521, 18.755], [2.376, 2.62, 20.733], [7.902, 6.612, 21.222], [8.71, 7.457, 18.948], [5.77, 9.181, 24.393], [5.763, 2.679, 22.813], [4.118, 5.72, 19.531], [7.516, 5.08, 24.83], [9.268, 2.444, 20.678], [5.994, 1.67, 19.014], [0.511, 2.634, 24.771], [9.264, 3.93, 24.405], [5.602, 8.735, 20.503], [5.769, 5.4, 23.011], [4.058, 1.607, 21.159], [7.517, 6.519, 23.301], [2.728, 8.676, 16.386], [0.521, 3.978, 14.044], [2.271, 9.178, 24.394], [0.521, 6.513, 23.298], [9.068, 8.339, 20.765], [3.897, 4.047, 20.664], [2.277, 7.925, 22.809], [7.51, 2.637, 24.774], [4.024, 7.886, 24.766], [9.269, 5.403, 23.019], [2.372, 6.812, 17.043], [4.017, 1.267, 23.293], [2.17, 8.376, 20.763], [0.547, 6.675, 20.972], [5.462, 9.286, 18.623], [0.563, 1.529, 21.202], [0.526, 7.884, 24.765], [5.795, 6.906, 19.714], [2.269, 5.398, 23.008], [9.268, 9.182, 24.399], [0.01, 0.199, 16.073], [7.441, 9.382, 20.786], [0.519, 10.325, 24.824], [5.748, 4.798, 16.663], [3.612, 9.606, 18.069], [3.712, 6.846, 21.175], [2.266, 0.15, 23.005], [0.516, 1.266, 23.298], [2.267, 3.929, 24.401], [1.775, 0.019, 18.286], [5.77, 7.928, 22.809], [0.462, 5.477, 19.527], [7.33, 2.539, 13.307], [1.795, 10.191, 15.19], [5.75, 4.463, 19.015], [9.066, 6.862, 17.089], [1.766, 5.463, 15.7], [3.769, 1.831, 15.102], [8.746, 1.876, 14.319], [4.526, 0.536, 16.792], [7.306, 6.005, 17.32], [4.777, 2.993, 16.489], [0.374, 9.193, 20.625], [7.981, 1.52, 11.868], [0.918, 1.532, 17.646], [2.142, 1.634, 16.035], [2.203, 4.464, 13.083], [7.472, 4.51, 13.045], [0.422, 6.849, 17.76], [0.436, 3.962, 20.585], [5.912, 1.909, 14.183], [6.107, 1.573, 17.203], [0.248, 3.324, 16.625], [7.417, 0.434, 16.491], [4.215, 5.94, 17.362], [0.918, 0.458, 13.342], [3.61, 2.073, 11.952], [9.303, 4.957, 18.663], [9.002, 3.43, 17.432], [9.05, 5.196, 11.874], [9.718, 1.962, 18.665], [3.541, 0.273, 14.23], [0.04, 2.266, 13.291], [5.678, 5.297, 14.739]]}, "structure_after_r2SCAN": {"cell_angstrom": [10.5, 10.5, 30.0], "elements": "O O O O O O Si O O O O Si O Si O O O O O O Si Si O O O Si O O Si Si O O Si O O O Si Si O O O Si O Si O Si O O O O O Si Si Si O O Si Si O Si O Si O Si O O O Si O O O Si O O O Hf O O O Hf Hf Hf O O O Hf Hf O O O O O O O O O O O Hf O O Hf O Hf O Hf O O Hf Hf O O Hf O O Hf Hf Hf O O O O O Hf Hf Hf O O O O O O Hf O O O Hf Hf O O Hf Hf O O Nb Nb Mg O Nb O Nb O O O O O O Nb O Mg O O O O Nb O O O O Mg O Mg Mg O O Mg O", "tags": "100011010110110101000100011010111101001101001011100110001101101100100010121122221211212212122221111112212112212121122112222121111212211211122212111111111111111111111111111111111", "positions_angstrom": [[2.799, 6.247, 11.984], [0.661, 9.747, 8.145], [6.392, 0.08, 5.88], [7.056, 6.276, 7.77], [8.98, 0.083, 9.574], [6.552, 4.537, 9.654], [3.548, 4.322, 8.392], [1.874, 2.972, 11.657], [1.014, 5.761, 5.522], [0.441, 9.823, 10.853], [6.854, 7.473, 13.211], [2.032, 4.522, 5.821], [2.518, 8.261, 10.103], [6.41, 9.488, 9.899], [0.21, 8.219, 6.027], [8.432, 2.448, 9.457], [8.786, 9.761, 6.87], [3.987, 5.134, 9.723], [6.623, 9.384, 8.294], [3.448, 2.837, 9.039], [7.683, 5.137, 8.701], [3.377, 9.62, 10.133], [4.848, 4.446, 7.423], [6.923, 8.059, 5.945], [3.56, 4.6, 5.169], [10.463, 5.755, 9.392], [5.556, 5.721, 11.79], [0.083, 6.417, 7.934], [0.102, 0.084, 9.497], [8.781, 2.547, 7.894], [7.389, 8.764, 10.956], [5.127, 3.156, 11.37], [1.424, 9.986, 12.11], [2.878, 0.016, 11.449], [0.452, 0.403, 5.767], [9.895, 3.361, 11.617], [10.4, 6.648, 6.323], [6.131, 1.59, 6.448], [0.637, 4.265, 9.507], [3.598, 3.552, 13.683], [1.228, 3.154, 5.372], [0.618, 4.955, 15.199], [7.602, 1.926, 7.007], [0.953, 1.858, 6.333], [0.612, 6.6, 10.603], [5.069, 4.354, 5.816], [8.867, 5.673, 9.759], [4.884, 9.125, 10.236], [9.232, 7.261, 12.332], [2.431, 1.623, 6.943], [10.278, 2.245, 7.387], [0.621, 3.042, 10.593], [7.958, 1.159, 10.271], [3.51, 1.493, 8.135], [5.62, 2.829, 5.496], [5.017, 1.381, 7.601], [8.062, 8.313, 12.444], [6.436, 5.925, 13.123], [8.871, 6.285, 5.837], [5.262, 4.585, 10.663], [0.626, 1.617, 9.768], [7.275, 6.494, 6.178], [8.432, 9.657, 13.311], [1.91, 7.341, 11.332], [2.263, 4.556, 7.433], [8.531, 4.134, 7.763], [6.475, 0.61, 10.058], [10.399, 9.663, 6.7], [6.222, 5.468, 5.424], [3.064, 0.186, 8.944], [1.602, 8.444, 12.553], [7.186, 9.444, 6.759], [3.937, 10.121, 20.003], [4.27, 10.928, 24.467], [9.761, 5.829, 15.515], [7.691, 6.169, 19.224], [9.506, 3.282, 22.466], [7.766, 8.488, 24.422], [7.772, 10.931, 24.47], [6.018, 4.529, 24.05], [6.068, 3.334, 20.289], [7.769, 1.871, 22.944], [9.134, 8.739, 15.81], [7.776, 2.096, 20.856], [4.268, 3.235, 24.417], [9.063, 10.598, 14.986], [4.272, 7.115, 22.944], [9.519, 0.751, 22.656], [7.962, 4.433, 20.208], [4.267, 5.678, 24.475], [3.058, 8.196, 18.519], [2.512, 3.275, 22.464], [0.773, 5.675, 24.479], [9.514, 8.529, 22.464], [6.021, 0.752, 22.652], [7.424, 3.59, 16.578], [2.363, 5.753, 18.508], [2.242, 2.986, 18.405], [2.606, 3.185, 20.366], [8.135, 7.169, 20.891], [9.07, 7.839, 18.656], [6.022, 9.78, 24.042], [6.015, 3.279, 22.461], [4.339, 6.241, 19.223], [7.768, 5.68, 24.479], [9.52, 2.991, 20.337], [6.243, 2.08, 18.707], [0.763, 3.233, 24.42], [9.516, 4.53, 24.054], [5.844, 9.189, 20.16], [6.021, 6.0, 22.66], [4.3, 2.165, 20.799], [7.769, 7.118, 22.949], [2.985, 9.077, 16.035], [0.542, 4.498, 13.636], [2.523, 9.777, 24.042], [0.773, 7.112, 22.947], [9.324, 8.875, 20.411], [4.096, 4.612, 20.356], [2.528, 8.524, 22.457], [7.762, 3.237, 24.422], [4.276, 8.486, 24.415], [9.521, 6.003, 22.667], [2.614, 7.212, 16.679], [4.269, 1.866, 22.942], [2.405, 8.935, 20.402], [0.809, 7.246, 20.625], [5.737, 9.673, 18.25], [0.814, 2.103, 20.864], [0.778, 8.483, 24.414], [6.053, 7.364, 19.369], [2.521, 5.997, 22.657], [9.52, 9.782, 24.047], [0.239, 0.591, 15.932], [7.682, 9.884, 20.375], [0.771, 10.924, 24.473], [5.957, 5.157, 16.47], [3.896, 10.018, 17.731], [4.014, 7.464, 20.83], [2.517, 0.749, 22.653], [0.768, 1.865, 22.947], [2.519, 4.529, 24.05], [2.054, 0.44, 18.008], [6.022, 8.528, 22.457], [0.668, 6.042, 19.17], [7.581, 2.788, 13.166], [2.055, 10.573, 14.984], [5.981, 4.921, 18.724], [9.278, 7.231, 16.771], [1.965, 5.827, 15.365], [4.016, 2.288, 14.914], [9.031, 2.164, 14.153], [4.793, 0.911, 16.435], [7.512, 6.446, 17.025], [4.976, 3.374, 16.345], [0.616, 9.76, 20.272], [7.92, 1.538, 11.83], [1.13, 1.902, 17.365], [2.364, 1.976, 15.756], [2.361, 4.685, 12.816], [7.688, 4.746, 12.927], [0.671, 7.254, 17.357], [0.642, 4.516, 20.218], [6.198, 2.277, 14.176], [6.391, 1.932, 16.906], [0.455, 3.663, 16.175], [7.706, 0.768, 16.25], [4.433, 6.369, 17.064], [0.94, 0.482, 13.281], [3.65, 2.034, 12.019], [9.541, 5.386, 18.284], [9.254, 3.837, 17.087], [9.522, 5.391, 12.168], [9.945, 2.417, 18.346], [3.751, 0.853, 13.788], [0.334, 2.502, 13.23], [5.821, 5.513, 14.547]]}, "run_times": ["melt and quench of 2 cells with the learned potential PET-MAD, 64 runs (177 atoms): 2,523 to 6,088 s each on 4 vCPUs (AMD EPYC, Intel Xeon).", "r²SCAN relaxation, 128 runs (177 atoms): 108 to 919 s each on 16 vCPUs (AMD EPYC, Intel Xeon).", "HSE06 single point, 4 runs (177 atoms): 481 to 632 s each on 16 vCPUs (AMD EPYC)."]}